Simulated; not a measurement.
{"formula": "Sr2Bi2Te5", "space_group": "P-3m1", "property": "phonon spectrum", "method": {"name": "harmonic phonons by finite displacements in r²SCAN+rVV10", "program": "The DFT code for the forces and phonopy 4.13 for the interpolation, with our own scripts for the force constants and sums", "known_error": "In our tests of r²SCAN on insulators without moments, the highest optical frequency at Γ, without any longitudinal shift, was typically 1.3% from the measured one (91 crystals) and the entropy at 298 K 1.2% (62), with nine in ten within about 6 and 4%, but one soft polar mode was 30% too low."}, "notes": ["The force constants are from frozen waves at 4 distinct wavevectors, on a superlattice that is at least 9 Å across.", "The LO–TO splitting is from Born charges and ε∞ found by perturbation theory with r²SCAN.", "The optical frequencies at Γ are without the shift of the longitudinal modes.", "The sums over the modes are given whether or not the crystal survives to each temperature, and leave out anharmonicity and thermal expansion.", "An instability between the calculated wavevectors could be missed, as could a weak one to a uniform strain.", "The Debye temperature is that of a Debye spectrum with the same mean frequency, and can lie far from the usual one, which rests on the sound waves.", "The dispersion's lines are in the reciprocal axes of the conventional cell, and run from Γ up to the wave that doubles the primitive cell. A point with * is interpolated, which is least sure for the lowest branches, and can make a real mode imaginary. At ζ = 0 the longitudinal modes have their shift for that direction. On a superlattice under 10 Å across, a low mode with * can be off by half or more, as one was in our test of HfVGe.", "The vibrations are calculated without spin–orbit coupling, which can shift them with such heavy atoms.", "The remaining notes are on the crystal's structure and ground state.", "Without spin–orbit coupling, the gap in r²SCAN+rVV10 of a compound of Pb, Bi or Po can be far wider than the real one, as it is in PbTe and Bi₂Te₃.", "With spin–orbit coupling a gap in r²SCAN+rVV10 is usually too narrow, so it needn't be nearer the real one than the gap without."], "caution": "Some of these results are doubtful; see the notes after them.", "values": {"has_imaginary_modes": false, "highest_frequency_cm-1": 174, "optical_frequencies_at_gamma_cm-1": [24, 24, 37, 40, 40, 65, 66, 66, 80, 80, 101, 102, 102, 104, 104, 112, 114, 114, 124, 124, 133, 140, 150, 163], "highest_longitudinal_frequency_at_gamma_cm-1": 174, "frequencies_at_zone_boundary_cm-1": {"A": [14, 14, 18, 19, 19, 29, 41, 41, 62, 62, 67, 85, 85, 98, 98, 100, 107, 107, 113, 113, 115, 124, 124, 139, 140, 163, 174], "L": [40, 40, 43, 45, 53, 55, 63, 66, 68, 75, 81, 81, 92, 93, 96, 98, 98, 99, 109, 116, 121, 122, 123, 129, 136, 141, 147], "M": [42, 42, 43, 43, 53, 55, 63, 66, 66, 76, 82, 85, 91, 93, 93, 94, 101, 101, 109, 116, 120, 122, 123, 129, 136, 141, 147]}, "dispersion_cm-1": {"(ζ, 0, 0)": {"ζ = 0": [0, 0, 0, 24, 24, 37, 39, 46, 65, 66, 66, 80, 93, 101, 102, 104, 104, 112, 112, 114, 114, 124, 133, 140, 146, 150, 163], "ζ = 1/4*": [35, 37, 38, 38, 47, 47, 53, 65, 65, 73, 85, 85, 90, 94, 101, 101, 104, 111, 112, 116, 121, 125, 127, 128, 133, 138, 147], "ζ = 1/2": [42, 42, 43, 43, 53, 55, 63, 66, 66, 76, 82, 85, 91, 93, 93, 94, 101, 101, 109, 116, 120, 122, 123, 129, 136, 141, 147]}, "(ζ, ζ, 0)": {"ζ = 0": [0, 0, 0, 24, 24, 37, 39, 46, 65, 66, 66, 80, 93, 101, 102, 104, 104, 112, 112, 114, 114, 124, 133, 140, 146, 150, 163], "ζ = 1/3*": [44, 45, 48, 48, 62, 62, 65, 65, 68, 82, 88, 88, 90, 94, 94, 96, 99, 99, 102, 112, 112, 121, 121, 133, 136, 139, 139], "ζ = 1/2": [42, 42, 43, 43, 53, 55, 63, 66, 66, 76, 82, 85, 91, 93, 93, 94, 101, 101, 109, 116, 120, 122, 123, 129, 136, 141, 147]}, "(0, 0, ζ)": {"ζ = 0": [0, 0, 0, 24, 24, 37, 39, 39, 65, 66, 66, 80, 80, 101, 102, 102, 104, 104, 114, 114, 115, 124, 124, 140, 140, 163, 174], "ζ = 1/4*": [9, 9, 11, 22, 22, 34, 40, 40, 64, 64, 66, 83, 83, 99, 99, 101, 106, 106, 114, 114, 115, 124, 124, 139, 140, 163, 174], "ζ = 1/2": [14, 14, 18, 19, 19, 29, 41, 41, 62, 62, 67, 85, 85, 98, 98, 100, 107, 107, 113, 113, 115, 124, 124, 139, 140, 163, 174]}}, "density_of_states": {"bin_width_cm-1": 10, "percent_of_modes": [0, 0, 1, 4, 12, 6, 9, 4, 8, 14, 8, 10, 9, 9, 4, 0, 0, 0]}, "mean_frequency_cm-1": 90, "mean_frequency_by_element_cm-1": {"Sr": 111, "Bi": 67, "Te": 90}, "debye_temperature_of_the_mean_frequency_K": 172, "widest_gap_cm-1": 0, "zero_point_energy_meV_per_atom": 16.7, "vibrational_free_energy_meV_per_atom": {"50 K": 15, "100 K": 6, "200 K": -26, "298 K": -70, "600 K": -251, "1000 K": -551}, "vibrational_entropy_J_per_K_mol_atoms": {"50 K": 9.7, "100 K": 22.5, "200 K": 38.5, "298 K": 48.2, "600 K": 65.4, "1000 K": 78.1}, "isochoric_heat_capacity_J_per_K_mol_atoms": {"50 K": 14.8, "100 K": 21.5, "200 K": 24.0, "298 K": 24.5, "600 K": 24.8, "1000 K": 24.9}, "isochoric_specific_heat_at_298_K_J_per_g_K": 0.179, "mean_on_site_force_constant_N_per_m": {"Sr": 69, "Bi": 69, "Te": 67}, "rms_displacement_along_one_axis_at_298_K_Å": {"Sr": 0.107, "Bi": 0.121, "Te": 0.107}, "rms_displacement_along_one_axis_at_0_K_Å": {"Sr": 0.045, "Bi": 0.039, "Te": 0.041}, "rms_displacement_by_axis_at_298_K_Å": {"Sr": {"c": 0.112, "perpendicular to c": 0.104}, "Bi": {"c": 0.128, "perpendicular to c": 0.117}, "Te": {"c": 0.111, "perpendicular to c": 0.105}}}, "structure": {"cell": {"a": 4.537, "c": 18.151}, "sites": [["Sr", "2d", "1/3", "2/3", 0.1095], ["Bi", "2c", 0, 0, 0.3306], ["Te", "1a", 0, 0, 0], ["Te", "2d", "1/3", "2/3", 0.4201], ["Te", "2d", "1/3", "2/3", 0.78]], "relaxed_in": "r²SCAN+rVV10", "starting_structure": "a calculated one, made by putting other elements into a structure from the Materials Project or the Crystallography Open Database and relaxing it with the learned potential PET-OMat"}, "ground_state": {"method": "r²SCAN+rVV10", "program": "dft", "energy_above_hull_meV_per_atom": 36, "magnetic_order": "none"}, "notes_on_the_results": {"notes": ["The zone's boundary is listed only where a wave doubles the cell. The softest mode there has 46% of its kinetic energy on Te, 40% on Bi and 14% on Sr, and moves the atoms mostly perpendicular to c.", "The spectrum has no gap wider than 6 cm⁻¹.", "The displacements are rough, since they rest on long waves that slide layers, chains or molecules past one another."]}, "run_times": {"this_property": ["r²SCAN+rVV10 single point (9 atoms, 288 k-points): 25 s on 4 vCPUs (AMD EPYC).", "r²SCAN+rVV10 single point, 36 runs: from 23 s (9 atoms, 288 k-points) to 72 s (18 atoms, 144 k-points) on 16 vCPUs (AMD EPYC), summing to 32 min.", "r²SCAN DFPT permittivity and Born charges with their ground state (9 atoms, 98 k-points, 300-point k-mesh for the density and further k-points of its own for the field's response): 74 s on 16 vCPUs (AMD EPYC).", "phonopy, phonon spectrum and thermal properties from given force constants (9 atoms): 2 s on 4 vCPUs (AMD EPYC).", "phonopy, phonon density of states from given force constants (9 atoms): 2 s on 4 vCPUs (AMD EPYC).", "phonopy, phonon dispersion from given force constants (9 atoms): 2 s on 4 vCPUs (AMD EPYC).", "Together these used 8.9 vCPU-hours."]}}